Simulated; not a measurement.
{"formula": "FePd12Al3", "space_group": "P4/mmm", "property": "relaxed structure and formation energy", "method": {"name": "r²SCAN", "program": "dft", "known_error": "On magnetic metals in our tests, it missed measured formation enthalpies by 0.08 eV per atom and volumes by 2% on average. Its competing phases and elements may have used any of our builds. Put on one zero, their energies agreed within 0.13 meV per atom in nine of ten, but about one magnetic run in fifty ended in another state."}, "notes": ["A learned potential took the relaxation's first steps, and DFT finished it. No distortion of lower symmetry was looked for, except any that an order of spins or orbitals brings, so the crystal may be unstable against one.", "The hull is built from a list of measured and predicted phases of these elements, in the same method. Most of those were relaxed by a learned potential and then loosely by DFT, which in a few left the potential's cell as it was.", "In our tests the cohesive energies of 22 transition metals missed by 0.4 eV per atom on average, and a compound carries its elements' errors in proportion.", "The states at the Fermi level are averaged over about 0.1 eV.", "A label such as Pd1 counts that element's sites, in the structure's order.", "The formation energy is relative to ferromagnetic bcc Fe, fcc Pd (ferromagnetic in r²SCAN, unlike the real metal; the moments lower that metal by about 10 meV per Pd atom) and fcc Al.", "Our list of phases has no other structure of this formula, so none was compared.", "r²SCAN puts the magnetic metals Cr, Fe and Co too low in energy beside many of their compounds, so one that has been made can seem unstable, most of all where that element is among its competing phases. In our tests, the formation energies of CoSb, Co₂P, Zr₂Co, HfCo₂, FeGe, FeSi and Cr₃Si lay about 0.1 to 0.2 eV per atom above measured ones, but those of Pt's alloys with Cr or Fe (CrPt₃, FePt, FePt₃ and Fe₃Pt) lay about as far below.", "r²SCAN can give a metal moments that are too large, or that the real one lacks, and can choose the wrong order."], "caution": "Some of these results are doubtful; see the notes after them.", "values": {"formation_energy_eV_per_atom": -0.49, "energy_above_hull_meV_per_atom": 40, "cohesive_energy_eV_per_atom": 4.53, "band_gap_eV": 0.0, "states_at_fermi_level_per_eV_per_atom": 0.72, "unenhanced_sommerfeld_coefficient_mJ_per_K2_per_mol_of_atoms": 1.69, "density_g_per_cm3": 10.14, "volume_Å3_per_atom": 14.48, "magnetic_order": "antiferromagnetic", "kind_of_order_is_decided_in_this_method": false, "net_moment_μB_per_formula_unit": 0.0, "dimensions_of_bonding": 3, "is_polar": false, "nearest_neighbours_Å": {"Fe–Pd": 2.72, "Pd–Al": 2.72, "Pd–Pd": 2.72}, "neighbours": {"Fe": "12 Pd (8 at 2.72 and 4 at 2.74 Å) [cuboctahedron]", "Pd1": "8 Pd at 2.72 Å and 4 Fe at 2.74 Å [cuboctahedron]", "Pd2, Pd3 and Pd5": "8 Pd at 2.73 to 2.74 Å and 4 Al at 2.72 to 2.74 Å [cuboctahedron]", "Pd4": "2 Fe at 2.72 Å, 8 Pd (2 at 2.72, 2 at 2.73 and 4 at 2.74 Å) and 2 Al at 2.75 Å [cuboctahedron]", "Al1 and Al2": "12 Pd at 2.72 to 2.75 Å [cuboctahedron]"}, "shortest_distances_of_other_pairs_Å": {"Al–Al": 3.84, "Fe–Al": 3.86, "Fe–Fe": 3.88}, "lowest_mixture_of_other_formulas": [{"formula": "Pd13Al5", "space_group": "C2/m", "share_of_atoms": 0.609, "formation_energy_eV_per_atom": -0.714, "structure_is_by_analogy": true}, {"formula": "Fe2Pd7", "space_group": "Fmmm", "share_of_atoms": 0.281, "formation_energy_eV_per_atom": -0.157, "structure_is_by_analogy": true}, {"formula": "Pd5Al", "space_group": "Pnma", "share_of_atoms": 0.109, "formation_energy_eV_per_atom": -0.463, "structure_is_from": "the Materials Project"}], "energy_above_that_mixture_meV_per_atom": 40}, "structure": {"cell": {"a": 3.879, "c": 15.396}, "sites": [["Fe", "1a", 0, 0, 0], ["Pd", "1c", 0.5, 0.5, 0], ["Pd", "1d", 0.5, 0.5, 0.5], ["Pd", "2h", 0.5, 0.5, 0.249], ["Pd", "4i", 0, 0.5, 0.124], ["Pd", "4i", 0, 0.5, 0.3744], ["Al", "1b", 0, 0, 0.5], ["Al", "2g", 0, 0, 0.2505]], "relaxed_in": "r²SCAN", "before_relaxation": {"source": "a calculated one from the Alexandria database", "space_group": "P4/mmm", "cell": {"a": 3.909, "c": 15.548}, "sites": [["Fe", "1a", 0, 0, 0], ["Pd", "1c", 0.5, 0.5, 0], ["Pd", "1d", 0.5, 0.5, 0.5], ["Pd", "2h", 0.5, 0.5, 0.249], ["Pd", "4i", 0, 0.5, 0.1239], ["Pd", "4i", 0, 0.5, 0.3743], ["Al", "1b", 0, 0, 0.5], ["Al", "2g", 0, 0, 0.2503]]}}, "notes_on_the_results": {"notes": ["The magnetic order is undecided, since the lowest states are too close to rank with confidence."]}, "run_times": {"relaxation_and_ground_state": ["The learned potential PET-OMat, first guess at the structure, which DFT may not use (16 atoms): 8 s on 4 vCPUs (Intel Xeon).", "r²SCAN single point, 4 runs (16 atoms): from 30 s (36 k-points, spin-polarised) to 66 s (200 k-points, spin-polarised, light settings) on 4 vCPUs (Intel Xeon), summing to 3.1 min.", "r²SCAN single point, 10 runs (spin-polarised): from 9 s (16 atoms, 256 k-points, light settings) to 3.0 min (64 atoms, 64 k-points, light settings) on 16 vCPUs, summing to 9.7 min.", "r²SCAN relaxation (16 atoms, 196 k-points, spin-polarised, 4 steps): 29 s on 16 vCPUs (Intel Xeon).", "r²SCAN single point with band energies (32 atoms, 576 k-points, bands at 77 k-points, spin-polarised): 97 s on 16 vCPUs (AMD EPYC).", "Together these used 3.4 vCPU-hours."]}}